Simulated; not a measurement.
{"material": "amorphous SiO₂/largely crystalline HfO₂ with an oxide layer of 50% Ga and 50% Sr", "family": "dipole layers between amorphous silica and largely crystalline hafnia", "design": {"dopant": "Sr", "codopant": "Ga", "share": 50}, "added_cations_1e14_per_cm2": {"Ga": 3.63, "Sr": 3.63}, "method": "Learned potentials made this structure. NEP89 quenched the two films, and PET-MAD relaxed them, and then, with every mass set to 25 u, melted the middle of the stack at 5000 K, held it at 3200 K for 4.5 ps, cooled it to 1400 K in 9 ps and then to 100 K, and relaxed it. r²SCAN at 500 eV (PAW, Γ point, dipole correction) then relaxed it for up to 12 steps, towards 0.12 eV/Å. Atoms tagged 0 stayed where the potentials put them, and those tagged 2 moved as one body. The undoped stacks' and crystalline oxides' values were calculated beforehand in the DFT code, with the same PAW files. A threshold shift is the vacuum step of a blank, which is the same stack with a layer of HfO₂, less this stack's.", "check_against_measurements": "This method missed its check: for six elements, differences between mean shifts were 0.32 V off, where 0.25 was allowed and predicting no change gives 0.44. That supports a large change's direction, and not its size. The other quantities are unchecked. No measured shift was compared for Ga. Measured with Sr alone, in other stacks: the most negative of five caps of unknown dose (Kirsch et al., Applied Physics Letters, 2008), whose shifts were 0.25 to 0.6 V in size (Sivasubramani et al., VLSI Symposium 2007).", "limits": "There is no silicon channel, gate metal or fixed charge, and the layer was put at the interface by hand. The potentials have no explicit long-range electrostatics. PET-MAD's energies favour large dipoles more than r²SCAN's do, so it probably exaggerates differences between layers. The slab's free faces can set its gap. The melt's height is fixed by an assumed volume for each oxide, which the added thickness mostly repeats.", "note": "This is one small glass. Its step scatters from glass to glass by 0.6 to 1.2 V, depending on the layer, so only the mean of many is a prediction. A state's shares are as the DFT code divides it among the atoms, and another division would give other shares.", "zero_of_the_shifts": "The blank only adds HfO₂ to HfO₂, which should shift nothing, yet its vacuum step lies 0.26 ± 0.05 V from that of the stack with no layer, for an unknown cause. So the zero of these shifts is unsure by about that much, and those from the blank were mostly more negative than the measured ones.", "threshold_shift_of_all_cells_V": {"mean": -0.615, "standard_error": 0.08, "cells": 128, "mean_from_the_stack_with_no_layer": -0.35}, "r2SCAN": {"vacuum_step_hafnia_less_silica_eV": 0.641, "slab_gap_eV": 3.195, "highest_filled_state_shares": {"Si": 0.0, "O": 0.95, "Hf": 0.05, "Ga": 0.0, "Sr": 0.0}, "lowest_empty_state_shares": {"Si": 0.28, "O": 0.64, "Hf": 0.01, "Ga": 0.03, "Sr": 0.04}, "threshold_shift_V": -1.262, "largest_force_left_eV_per_angstrom": 0.08, "dopants": {"Ga": {"effective_coordination_number": 4.08, "oxygen_bond_angstrom": 1.873, "share_of_its_oxygens_on_Si": 0.4, "share_of_its_oxygens_on_Hf": 0.6}, "Sr": {"effective_coordination_number": 5.1, "oxygen_bond_angstrom": 2.531, "share_of_its_oxygens_on_Si": 0.47, "share_of_its_oxygens_on_Hf": 0.53}}, "Si_O_Si_bridges": 43, "oxygens_on_one_Si": 10, "O_O_bonds": 0}, "structure_from_the_learned_potentials": {"cell_angstrom": [10.5, 10.5, 29.0], "elements": "Si O O Si Si O O O O Si O O O Si O Si O Si O O O O Si O Si Si Si Si O O Si O O O Si Si Si Si O O O O Si O O O Si O O O O O O O O Si O O O O O O O O O Si O Si O Si O Si O O O Hf O O Hf O Hf Hf Hf O O Hf Hf O Hf O O O Hf O Hf O O O O O Hf Hf O O Hf O Hf O O O O O O Hf Hf O O Hf O O O O O Hf O Hf O O O Hf O Hf O O O Hf Hf O O Hf O O O O Ga O Sr Sr O Ga Sr O Ga O O O O Ga O O O Sr", "tags": "011110101110101011011100011100110011010010000101001111111101111000100001212211212121211222211211112122212211112111122122121122222212211212112121111111111111111111", "positions_angstrom": [[6.169, 8.598, 8.506], [0.939, 10.431, 11.321], [9.753, 3.143, 9.799], [9.92, 9.964, 10.928], [7.608, 6.149, 11.693], [3.147, 6.063, 6.747], [3.52, 5.427, 10.665], [7.966, 6.501, 6.003], [5.33, 8.018, 9.758], [9.65, 2.126, 16.345], [2.176, 6.253, 19.491], [3.481, 0.656, 8.166], [6.183, 5.429, 11.343], [1.668, 5.991, 7.437], [6.213, 9.582, 11.663], [1.436, 3.488, 6.138], [2.449, 9.338, 13.076], [2.484, 10.272, 11.7], [7.749, 8.847, 8.697], [10.073, 5.168, 14.33], [5.067, 1.262, 10.186], [1.913, 7.202, 11.646], [9.06, 3.06, 6.483], [9.16, 4.525, 7.128], [2.323, 1.757, 8.354], [10.027, 4.098, 11.097], [4.69, 4.957, 11.697], [2.025, 6.064, 10.462], [2.502, 4.258, 5.125], [5.231, 5.897, 5.347], [8.794, 7.855, 9.384], [8.729, 4.993, 11.47], [0.892, 1.212, 8.876], [1.892, 6.64, 8.917], [4.949, 8.762, 11.131], [9.683, 3.704, 13.958], [6.396, 6.218, 6.491], [2.881, 7.728, 12.857], [6.425, 4.864, 7.428], [9.197, 1.808, 7.517], [0.13, 1.553, 17.487], [5.918, 7.503, 7.346], [6.14, 3.351, 6.851], [2.119, 2.193, 6.802], [5.834, 2.175, 7.92], [2.905, 2.695, 9.593], [3.899, 4.96, 5.774], [3.558, 9.578, 10.733], [10.445, 3.09, 5.543], [4.702, 3.563, 6.102], [2.768, 6.927, 14.254], [3.043, 1.296, 11.927], [0.842, 4.991, 10.753], [10.192, 3.18, 12.442], [10.435, 2.568, 14.948], [3.856, 2.182, 10.81], [4.703, 3.305, 11.58], [9.187, 0.648, 10.043], [7.493, 2.953, 5.968], [4.354, 5.198, 13.218], [7.932, 7.222, 10.553], [10.064, 8.664, 9.965], [8.037, 3.343, 14.022], [9.209, 6.753, 8.335], [0.376, 6.528, 6.516], [5.028, 0.92, 8.585], [9.125, 9.697, 12.288], [9.854, 1.72, 8.999], [5.696, 10.062, 8.085], [9.309, 6.097, 6.886], [1.32, 4.409, 7.497], [3.999, 5.807, 14.695], [7.32, 10.101, 22.058], [5.908, 1.951, 15.309], [2.066, 2.365, 23.823], [5.571, 3.736, 22.348], [5.665, 6.266, 20.13], [4.586, 6.691, 17.94], [3.822, 6.32, 23.451], [5.501, 8.826, 20.209], [2.07, 3.735, 22.35], [5.618, 10.136, 18.526], [9.07, 8.987, 22.351], [9.004, 6.106, 20.151], [5.573, 5.175, 23.874], [7.451, 2.021, 19.718], [0.306, 7.373, 19.809], [7.319, 7.575, 21.866], [0.322, 6.322, 23.451], [0.317, 7.574, 21.866], [9.07, 7.616, 23.824], [7.328, 6.137, 17.969], [2.405, 0.142, 17.506], [5.572, 10.425, 23.873], [4.13, 2.799, 16.296], [7.088, 8.661, 18.31], [8.743, 3.436, 16.708], [3.706, 9.285, 18.28], [2.067, 7.615, 23.826], [10.251, 6.626, 17.996], [2.069, 8.986, 22.352], [7.322, 6.321, 23.45], [3.815, 7.574, 21.867], [7.148, 0.909, 17.988], [0.32, 1.072, 23.448], [0.32, 10.099, 22.06], [0.296, 2.212, 19.631], [4.318, 1.333, 17.851], [9.206, 1.006, 19.745], [1.939, 8.616, 20.182], [0.316, 2.323, 21.864], [7.281, 3.761, 18.751], [3.385, 4.518, 15.46], [9.036, 4.875, 18.588], [7.354, 7.358, 19.82], [9.07, 10.425, 23.874], [3.814, 2.323, 21.865], [5.575, 4.961, 18.565], [0.322, 4.851, 22.061], [2.071, 10.424, 23.875], [9.2, 3.482, 20.207], [5.568, 2.366, 23.819], [3.631, 3.787, 18.139], [3.823, 7.62, 19.601], [2.073, 5.173, 23.875], [3.821, 1.072, 23.449], [9.067, 2.366, 23.82], [3.82, 4.85, 22.06], [5.568, 7.616, 23.822], [9.07, 3.737, 22.348], [0.422, 3.971, 18.382], [7.321, 1.073, 23.447], [3.82, 10.099, 22.061], [5.765, 9.576, 16.424], [2.125, 3.41, 20.276], [5.57, 8.987, 22.35], [3.895, 2.209, 19.746], [7.316, 2.326, 21.863], [5.26, 3.628, 20.181], [6.502, 7.616, 16.539], [9.071, 5.175, 23.874], [9.201, 8.653, 20.12], [7.321, 4.852, 22.058], [5.248, 6.639, 15.244], [7.522, 8.894, 12.93], [1.055, 9.526, 16.561], [10.429, 7.042, 15.655], [9.214, 9.85, 17.863], [4.411, 7.746, 12.292], [7.149, 3.371, 15.684], [0.881, 0.343, 14.529], [8.214, 8.031, 15.794], [6.886, 0.346, 15.713], [7.053, 10.272, 13.984], [5.595, 1.034, 20.062], [2.711, 1.371, 15.862], [2.041, 1.076, 19.262], [2.08, 4.606, 18.828], [5.786, 4.138, 16.584], [8.742, 0.862, 15.831], [7.576, 7.063, 13.02], [6.816, 1.564, 12.526]]}, "structure_after_r2SCAN": {"cell_angstrom": [10.5, 10.5, 29.0], "elements": "Si O O Si Si O O O O Si O O O Si O Si O Si O O O O Si O Si Si Si Si O O Si O O O Si Si Si Si O O O O Si O O O Si O O O O O O O O Si O O O O O O O O O Si O Si O Si O Si O O O Hf O O Hf O Hf Hf Hf O O Hf Hf O Hf O O O Hf O Hf O O O O O Hf Hf O O Hf O Hf O O O O O O Hf Hf O O Hf O O O O O Hf O Hf O O O Hf O Hf O O O Hf Hf O O Hf O O O O Ga O Sr Sr O Ga Sr O Ga O O O O Ga O O O Sr", "tags": "011110101110101011011100011100110011010010000101001111111101111000100001212211212121211222211211112122212211112111122122121122222212211212112121111111111111111111", "positions_angstrom": [[6.169, 8.598, 8.506], [0.858, 10.412, 11.34], [9.73, 3.14, 9.777], [9.825, 9.963, 10.972], [7.522, 6.112, 11.667], [3.147, 6.063, 6.747], [3.446, 5.391, 10.658], [7.966, 6.501, 6.003], [5.275, 8.036, 9.73], [9.434, 2.088, 16.287], [1.895, 6.153, 19.421], [3.481, 0.656, 8.166], [6.08, 5.4, 11.425], [1.668, 5.991, 7.437], [6.141, 9.55, 11.67], [1.436, 3.488, 6.138], [2.381, 9.328, 13.068], [2.411, 10.252, 11.695], [7.749, 8.847, 8.697], [9.902, 5.168, 14.264], [5.04, 1.251, 10.182], [1.842, 7.205, 11.617], [9.06, 3.06, 6.483], [9.16, 4.525, 7.128], [2.323, 1.757, 8.354], [9.957, 4.09, 11.09], [4.585, 4.917, 11.722], [1.965, 6.051, 10.464], [2.502, 4.258, 5.125], [5.231, 5.897, 5.347], [8.726, 7.806, 9.411], [8.643, 4.965, 11.42], [0.892, 1.212, 8.876], [1.892, 6.64, 8.917], [4.88, 8.744, 11.122], [9.515, 3.699, 13.925], [6.396, 6.218, 6.491], [2.8, 7.721, 12.842], [6.425, 4.864, 7.428], [9.197, 1.808, 7.517], [-0.088, 1.491, 17.416], [5.918, 7.503, 7.346], [6.14, 3.351, 6.851], [2.119, 2.193, 6.802], [5.834, 2.175, 7.92], [2.907, 2.714, 9.562], [3.899, 4.96, 5.774], [3.482, 9.557, 10.721], [10.445, 3.09, 5.543], [4.702, 3.563, 6.102], [2.626, 6.905, 14.217], [2.972, 1.281, 11.881], [0.762, 4.999, 10.734], [10.088, 3.169, 12.427], [10.246, 2.566, 14.918], [3.817, 2.16, 10.794], [4.646, 3.273, 11.581], [9.179, 0.619, 10.0], [7.493, 2.953, 5.968], [4.154, 5.105, 13.221], [7.744, 7.088, 10.417], [9.948, 8.588, 10.109], [7.867, 3.353, 13.971], [9.209, 6.753, 8.335], [0.376, 6.528, 6.516], [5.028, 0.92, 8.585], [9.016, 9.78, 12.346], [9.854, 1.72, 8.999], [5.696, 10.062, 8.085], [9.309, 6.097, 6.886], [1.32, 4.409, 7.497], [3.79, 5.739, 14.685], [7.037, 9.989, 21.973], [5.678, 1.915, 15.192], [1.783, 2.254, 23.739], [5.288, 3.625, 22.264], [5.4, 6.16, 20.053], [4.28, 6.605, 17.875], [3.539, 6.208, 23.366], [5.221, 8.718, 20.113], [1.787, 3.624, 22.266], [5.318, 10.027, 18.445], [8.786, 8.875, 22.266], [8.723, 6.011, 20.079], [5.29, 5.063, 23.79], [7.161, 1.954, 19.627], [0.03, 7.286, 19.74], [7.036, 7.463, 21.782], [0.039, 6.21, 23.366], [0.034, 7.462, 21.782], [8.787, 7.505, 23.739], [7.05, 6.072, 17.884], [2.146, 0.089, 17.412], [5.289, 10.313, 23.789], [3.874, 2.728, 16.22], [6.844, 8.606, 18.24], [8.494, 3.375, 16.653], [3.419, 9.213, 18.204], [1.784, 7.503, 23.741], [9.96, 6.566, 17.917], [1.786, 8.874, 22.268], [7.039, 6.21, 23.365], [3.532, 7.462, 21.783], [6.839, 0.839, 17.791], [0.037, 0.961, 23.364], [0.037, 9.988, 21.976], [0.019, 2.128, 19.558], [4.038, 1.256, 17.756], [8.899, 0.934, 19.605], [1.648, 8.526, 20.089], [0.033, 2.212, 21.78], [7.006, 3.691, 18.669], [3.112, 4.482, 15.436], [8.76, 4.804, 18.516], [7.079, 7.275, 19.745], [8.787, 10.313, 23.79], [3.53, 2.212, 21.78], [5.292, 4.882, 18.498], [0.039, 4.739, 21.976], [1.788, 10.312, 23.79], [8.914, 3.381, 20.118], [5.284, 2.255, 23.735], [3.361, 3.698, 18.061], [3.53, 7.531, 19.525], [1.79, 5.062, 23.791], [3.538, 0.961, 23.364], [8.784, 2.255, 23.735], [3.537, 4.738, 21.976], [5.285, 7.504, 23.738], [8.787, 3.626, 22.264], [0.141, 3.902, 18.312], [7.038, 0.961, 23.362], [3.536, 9.988, 21.976], [5.481, 9.483, 16.35], [1.85, 3.318, 20.186], [5.286, 8.876, 22.265], [3.615, 2.111, 19.674], [7.033, 2.214, 21.779], [4.996, 3.509, 20.09], [6.29, 7.565, 16.471], [8.788, 5.063, 23.79], [8.921, 8.561, 20.039], [7.038, 4.74, 21.974], [5.073, 6.542, 15.191], [7.417, 8.889, 13.019], [0.804, 9.463, 16.457], [10.245, 7.043, 15.611], [8.972, 9.766, 17.796], [4.327, 7.713, 12.269], [6.914, 3.336, 15.619], [0.589, 0.29, 14.451], [7.983, 7.996, 15.692], [6.645, 0.334, 15.795], [6.844, 10.213, 14.054], [5.336, 0.93, 19.953], [2.457, 1.31, 15.75], [1.77, 0.987, 19.188], [1.808, 4.515, 18.741], [5.526, 4.067, 16.507], [8.55, 0.833, 15.739], [7.583, 7.071, 12.95], [6.628, 1.534, 12.662]]}, "run_times": ["melt and quench of 2 cells with the learned potential PET-MAD, 64 runs (162 atoms): 2,303 to 5,479 s each on 4 vCPUs (AMD EPYC, Intel Xeon).", "r²SCAN relaxation, 128 runs (162 atoms): 106 to 926 s each on 16 vCPUs (AMD EPYC, Intel Xeon).", "HSE06 single point, 4 runs (162 atoms): 407 to 569 s each on 16 vCPUs (AMD EPYC)."]}